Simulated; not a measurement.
{"formula": "C12H10CdN2O4", "space_group": "I4_122", "property": "electric field gradients and quadrupole couplings", "method": {"name": "r²SCAN+rVV10", "program": "dft", "known_error": "In our tests on 74 crystals, 83 quadrupole couplings of various elements lay typically 10% from the measured ones, and within 25% four times in five, though small ones can be far off."}, "notes": ["The gradients are for atoms at rest. Vzz is the tensor's principal value of largest size. A coupling is the size of eQVzz/h, for the isotope's tabulated quadrupole moment Q (Stone, IAEA, INDC(NDS)-0833, 2021). A site's number counts its element's sites in the structure's order.", "Our tests had no ²H, and no ¹⁴N in a molecule. Where water or a CH₃, NH₃ or NH₄ group turns, a measured coupling is an average, and can be far smaller.", "The remaining notes are on the crystal's structure and ground state.", "The gap in r²SCAN+rVV10 is typically 20 to 30% too narrow, by our tests."], "caution": "Some of these results are doubtful; see the notes after them.", "structure": {"cell": {"a": 8.242, "c": 17.449}, "sites": [["N", "8d", 0.199, 0.199, 0], ["H", "8f", 0.0429, 0.25, 0.125], ["H", "16g", 0.0438, 0.133, 0.2964], ["H", "16g", 0.0927, 0.7521, 0.7049], ["Cd", "4a", 0, 0, 0], ["C", "8d", 0.437, 0.437, 0], ["C", "8f", 0.9086, 0.25, 0.125], ["C", "16g", 0.0277, 0.2203, 0.5246], ["C", "16g", 0.1511, 0.166, 0.725], ["O", "16g", 0.1415, 0.6612, 0.3367]], "relaxed_in": "r²SCAN+rVV10", "starting_structure": "a measured one from the Crystallography Open Database"}, "values": {"sites": {"N": {"Vzz_1e21_V_per_m2": -7.23, "asymmetry": 0.21, "Vzz_axis": "at right angles to c", "isotope": "14N", "quadrupole_coupling_size_MHz": 3.57, "highest_NQR_line_MHz": 2.86}, "H1": {"Vzz_1e21_V_per_m2": 2.48, "asymmetry": 0.06, "isotope": "2H", "quadrupole_coupling_size_MHz": 0.172, "highest_NQR_line_MHz": 0.131}, "H2": {"Vzz_1e21_V_per_m2": 2.78, "asymmetry": 0.08, "isotope": "2H", "quadrupole_coupling_size_MHz": 0.192, "highest_NQR_line_MHz": 0.148}, "H3": {"Vzz_1e21_V_per_m2": 2.64, "asymmetry": 0.08, "isotope": "2H", "quadrupole_coupling_size_MHz": 0.182, "highest_NQR_line_MHz": 0.14}, "Cd": {"Vzz_1e21_V_per_m2": -5.1, "asymmetry": 0.95}, "C1": {"Vzz_1e21_V_per_m2": 3.47, "asymmetry": 0.29}, "C2": {"Vzz_1e21_V_per_m2": 4.02, "asymmetry": 0.36}, "C3": {"Vzz_1e21_V_per_m2": 3.18, "asymmetry": 0.15}, "C4": {"Vzz_1e21_V_per_m2": 3.05, "asymmetry": 0.8}, "O": {"Vzz_1e21_V_per_m2": -11.3, "asymmetry": 0.58, "isotope": "17O", "quadrupole_coupling_size_MHz": 6.98, "highest_NQR_line_MHz": 1.98}}}, "ground_state": {"method": "r²SCAN+rVV10", "program": "dft", "energy_above_hull_meV_per_atom": 193, "magnetic_order": "none"}, "notes_on_the_results": {"notes": ["By Löwdin's projections, N's p orbital along the axis of Vzz holds 1.59 electrons, and the two across it 1.19 each on average. These counts move charge from anions to cations, so they compare only between sites with like neighbours, and to about 0.03 electron. In our tests such counts followed large changes of a gradient, but not always those of about 10%.", "Where the asymmetry is near 1, Vzz's sign and axis say little."]}, "run_times": {"this_property": ["r²SCAN+rVV10 single point with electric field gradients (58 atoms, 75 k-points): 23 s on 16 vCPUs (AMD EPYC).", "r²SCAN+rVV10 single point (58 atoms, 75 k-points): 32 s on 16 vCPUs (AMD EPYC).", "Together these used 15 vCPU-minutes."]}}